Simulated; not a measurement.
{"property": "capture of carriers at a defect's level", "host": "rock-salt MgO", "formula": "MgO", "space_group": "Fm-3m", "defect": "Tc on a site of Mg", "symbol": "Tc_Mg", "level": "(0/-1)", "series": ["Capture at the levels of Tc_Mg in rock-salt MgO", "Capture at the (0/-1) level of Tc_Mg in rock-salt MgO, alone and with a neighbouring defect", "Capture at the (0/-1) level of defects on a site of Mg in rock-salt MgO", "Capture at the (0/-1) level of Tc on a cation's site, in several hosts"], "method": "Every value is calculated by DFT, and not measured, in our plane-wave PAW DFT code. Each is under its method's name: the screened hybrid HSE06; DD-r²SCAN, which is r²SCAN with a share of 1/ε∞ = 0.333 of unscreened exact exchange; the middle-range hybrid HISS; or plain r²SCAN, whose gap is too narrow. The cell has 160 sites, on r²SCAN's lattice, with one mean-value k-point and smooth cutoffs centred on 510 eV (HSE06 and HISS) and 540 eV (DD-r²SCAN and r²SCAN). Each charge's start came from a search of many sites, shapes and spins in r²SCAN and HSE06. HSE06 relaxed those starts. To find two states that a downhill path joins, one charge's structure is then given the other charge and relaxed. Each method relaxed both states at those spins, and followed each along the line through the minima, with closed shells kept unpolarised. Lower electronic states were searched for at both minima's structures, and not at the other points. The points take a looser SCF tolerance than the default, which moved a test's energy by under 0.2 meV. Where the carrier leaves its orbital on the defect, the difference of the two curves is extended as a straight line. Levels have Kumagai and Oba's correction (Phys. Rev. B 89, 195205), and count from that method's own band edges. The ions beyond the cell are added, as a second vibration that a point charge displaces, to the relaxation energies, Huang–Rhys factors, light, barriers and cross-sections. Cross-sections follow Alkauskas, Yan and Van de Walle (Phys. Rev. B 90, 075202), on each method's anharmonic curves. All take HSE06's electron–phonon coupling with the bands within 26 meV of the edge, uncorrected for the cell's charge, and a point charge's Sommerfeld factor at HSE06's harmonic mean mass. That analysis is by our own code. There is no spin–orbit coupling, dispersion term, vibrational entropy or narrowing of the gap by vibrations.", "lab_check": {"result": "This kind missed most of the marks that were set before it was compared with measurements. Only its levels passed. The figures are HSE06's, mostly for Si, Ge and GaN, and no gate oxide or silicon nitride was checked.", "levels": "Passed in HSE06 and DD-r²SCAN, and missed in the other two. 55 of 57 were found, and missed by 0.13 eV on average (10% of the gap), and by up to 0.67. DD-r²SCAN's missed by 0.13, HISS's by 0.18 and r²SCAN's by 0.28. Differences within a host missed by 0.14 eV, which is 90% of their mean size, though those over 0.2 eV had the right sign in 93% of pairs. The only three in oxides (Ga₂O₃ and ZnO) were all about 0.4 eV too shallow (34 to 71% of their depth). HSE06's gaps of GaN and AlN are 8% too narrow, and the other hybrids' 5 to 16% too wide. Oxides' gaps may be further off.", "relaxation_energies": "Missed. 20 were too large by 0.17 eV on average (53% of the measured mean), as an offset and not a factor, and the other hybrids' were larger still. In GaN about 0.07 eV of that comes from how the measured ones are defined. Changes within a host were good to 28%, and those over 0.1 eV had the right sign in 96% of pairs. Ten phonon energies were 37% too low, largely as they leave out the ions beyond the cell.", "light": "Missed. All 16 energies were too low, by 0.45 eV on average (17%; DD-r²SCAN's missed by 12% and HISS's by 11%) and by up to 1.3 in ZnO, though changes over 0.2 eV within a host all had the right sign. Ten widths in GaN were within 11% on average, but their order was unreliable.", "cross_sections": "Missed badly. 30 of 44 got a value. The 16 that release under three times their relaxation energy were off by a median factor of 10, and by up to 10⁵. The other 14 were off by a median factor of about 6,000, and by up to 10¹⁰ or more, nearly all too low, as were all 7 at attractive centres.", "barriers": "Missed. The cross-sections' own had a value for only 11, which missed by 0.02 eV on average, or as much as their size. Of the 16 classical barriers on the curves, 8 were under 0.1 eV, and the rest were 0.12 to 2.3 eV. So a high barrier or a small cross-section here doesn't show that the real capture is slow."}, "known_error": "A random sample, of 69 levels of 25 defects, was repeated in HSE06 in a cell about twice as large, at one k-point. In gaps over 2 eV the levels moved by 0.3% of the gap on average, the relaxation energies by 1.5% of their mean and the barriers by 5% of theirs. In narrower gaps those were 1.3%, 7% and 27%, the last mostly in a few cases. Cross-sections typically moved under twofold, but at worst by over 10⁵ (in Ge). By the later, fuller set of those repeats, about one in nine distances between the minima, and one in seven Huang–Rhys factors, moved by 10% or more. Searching 26 crossings in all coordinates changed their barriers by about 20% of their mean, and lowered 5 by over 0.1 eV. In a small cell, VASP's HSE06 repeated 172 sums of the two relaxation energies to 0.3% of their mean in the wider gaps, and to 0.5% in the narrower. In one more it ended in another electronic state, and was 55% higher. A barrier that rests on an extended curve is rough. Searching 47 defects again, with three times the random moves, found a state that was over 0.1 eV lower at 5 of their 154 stable charges (3%), all in oxides.", "definitions": "Q is the mass-weighted distance along the straight line from the higher charge's minimum (x = 0) to the lower's (x = 1). A charge's relaxation energy is its energy at the other's structure above its own minimum. Its phonon energy is from the cell's curvature along Q about that minimum, and its Huang–Rhys factor counts the phonons in its relaxation. A barrier on the curves is the least classical energy at which the two states meet, with the carrier at its band's edge. Tunnelling or a crossing off the line can make a real activation energy far lower, and a repulsive centre's field adds to it. Marcus's is (released − λ)²/4λ, for the mean relaxation energy λ, where the two are within twofold. A capture is inverted if it releases more than the final charge's relaxation energy. Light's energies are vertical ones, between the level and that band's edge. They're given where they lie in the gap and both charges keep the carrier on the defect, and don't show that it glows. A width is at half height, for a Gaussian. It takes one vibration along the line for all those in the cell, and so is narrower than they would give wherever soft and stiff ones both take part. A cross-section is for direct capture by many phonons alone, into one final structure, and is the coefficient over √(3kT/m), with the density-of-states mass. It leaves out capture through excited or hydrogen-like states, other vibrations, Auger capture and light, so a real one can be far larger. The carrier is taken to be in its band, though many oxides trap holes by themselves. A host's atom between the sites, with an empty site beside it, has sometimes just swung aside by about 1 Å, with its bonds whole. A small v is a vacancy.", "notes_with_values_in_HSE06_unless_they_name_another_method": ["Some of these results are doubtful; see the notes after them."], "band_gap_eV": {"HSE06": 6.54, "DD-r²SCAN": 8.62, "HISS": 7.81, "r²SCAN": 5.69}, "level_above_valence_band_eV": {"HSE06": 5.22, "DD-r²SCAN": 6.44, "HISS": 5.97, "r²SCAN": 4.49}, "distance_between_the_minima_u½Å": {"HSE06": 1.13, "DD-r²SCAN": 1.15, "HISS": 1.14, "r²SCAN": 1.11}, "longest_move_of_an_atom_Å": {"HSE06": 0.09, "DD-r²SCAN": 0.09, "HISS": 0.09, "r²SCAN": 0.09}, "part_of_each_relaxation_energy_from_ions_beyond_the_cell_eV": 0.42, "states": [{"charge": 0, "net_spin_μB": 1, "structure_in_HSE06": "One Tc lies on a 6-fold site of Mg, with 6 O at 2.15 to 2.21 Å.", "relaxation_energy_eV": {"HSE06": 1.18, "DD-r²SCAN": 1.23, "HISS": 1.24, "r²SCAN": 1.14}, "phonon_energy_meV": {"HSE06": 73, "DD-r²SCAN": 74, "HISS": 75, "r²SCAN": 72}, "Huang_Rhys_factor": {"HSE06": 15.0, "DD-r²SCAN": 16.0, "HISS": 16.0, "r²SCAN": 15.0}}, {"charge": -1, "net_spin_μB": 0, "structure_in_HSE06": "One Tc lies on a 6-fold site of Mg, with 6 O at 2.24 Å.", "relaxation_energy_eV": {"HSE06": 1.2, "DD-r²SCAN": 1.27, "HISS": 1.27, "r²SCAN": 1.17}, "phonon_energy_meV": {"HSE06": 72, "DD-r²SCAN": 73, "HISS": 74, "r²SCAN": 71}, "Huang_Rhys_factor": {"HSE06": 16.0, "DD-r²SCAN": 16.0, "HISS": 16.0, "r²SCAN": 15.0}}], "electron_capture": {"reaction": "Tc_Mg(0) + e⁻ → Tc_Mg(-1)", "centre": "neutral", "energy_released_eV": {"HSE06": 1.32, "DD-r²SCAN": 2.18, "HISS": 1.84, "r²SCAN": 1.21}, "barrier_on_the_curves_eV": {"HSE06": 0.0, "HISS": 0.07, "r²SCAN": 0.0}, "Marcus's_barrier_eV": {"HSE06": 0.0, "DD-r²SCAN": 0.18, "HISS": 0.07, "r²SCAN": 0.0}, "emitted_light_eV": {"HSE06": 0.12, "DD-r²SCAN": 0.92, "HISS": 0.57}, "absorbed_light_that_frees_the_carrier_eV": {"HSE06": 2.5, "DD-r²SCAN": 3.41, "HISS": 3.07, "r²SCAN": 2.34}, "no_cross_section": "No usable electron–phonon coupling was obtained."}, "hole_capture": {"reaction": "Tc_Mg(-1) + h⁺ → Tc_Mg(0)", "centre": "attractive", "energy_released_eV": {"HSE06": 5.22, "DD-r²SCAN": 6.44, "HISS": 5.97, "r²SCAN": 4.49}, "barrier_rests_on_an_extended_curve_in": "HSE06, DD-r²SCAN, HISS and r²SCAN", "barrier_on_the_curves_eV": {"HSE06": "over 2.5", "DD-r²SCAN": "over 2.5", "HISS": "over 2.5"}, "Marcus's_barrier_eV": {"HSE06": "over 2.5", "DD-r²SCAN": "over 2.5", "HISS": "over 2.5", "r²SCAN": 2.4}, "emitted_light_eV": {"HSE06": 4.04, "DD-r²SCAN": 5.21, "HISS": 4.74, "r²SCAN": 3.35}, "absorbed_light_that_frees_the_carrier_eV": {"HSE06": 6.42, "DD-r²SCAN": 7.71, "HISS": 7.24, "r²SCAN": 5.66}, "doubts_on_the_cross_section": "In HSE06 the capture releases over three times its relaxation energy, where one vibration gives far too little, and other routes usually take over. The coupling along the line is very weak, as it is where symmetry forbids it, so other vibrations, or a band just past the edge, may carry the capture. An attractive centre often captures much faster through its hydrogen-like states.", "direct_multiphonon_cross_section_at_300_K_cm²": {"HSE06": "under 1e-24", "DD-r²SCAN": "under 1e-24", "HISS": "under 1e-24", "r²SCAN": "under 1e-24"}, "in_HSE06": {"coupling_eV_per_u½Å": 0.0, "coupling_taken_at": "Tc_Mg(0)", "Sommerfeld_factor_at_300_K": 15.0}}, "agreement_between_methods": {"the_level_lies": {"in the gap's upper half": "HSE06, DD-r²SCAN, HISS and r²SCAN"}, "the_lower_barrier_on_the_curves_is": {"the electron's": "HSE06, DD-r²SCAN, HISS and r²SCAN"}, "the_electron's_capture_is": {"inverted": "HSE06, DD-r²SCAN, HISS and r²SCAN"}, "the_hole's_capture_is": {"inverted": "HSE06, DD-r²SCAN, HISS and r²SCAN"}, "range_of_λ_among_the_hybrids_as_percent_of_its_mean": 5}, "atoms_in_HSE06": {"orbital_that_takes_the_carrier": "By Löwdin's projections at x = 0.5 and one k-point, which can make like atoms differ, it has 88% on Tc1 (mostly d), and 0% on the half of the atoms that is furthest from the defect.", "bonds_and_near_distances_that_change_most_Å_from_0_to_-1": ["O2–Tc1 2.150 → 2.242", "O4–Tc1 2.150 → 2.241", "O1–Tc1 2.150 → 2.241", "O3–Tc1 2.150 → 2.241", "Mg2–O3 2.071 → 1.989", "O4–Mg1 2.071 → 1.989"], "columns": "atom | place at x = 0, in Å from the defect's middle | move to x = 1, in Å | moments at x = 0 and 1, in μB | Bader charges likewise", "nearest_atoms": ["Tc1 | 0.00 0.00 0.00 | 0.00 0.00 0.00 | 0.81 0.00 | 1.10 0.51", "O1 | 0.00 0.00 2.15 | 0.00 0.00 0.09 | 0.03 0.00 | -1.63 -1.68", "O2 | -2.15 0.00 0.00 | -0.09 0.00 0.00 | 0.03 0.00 | -1.63 -1.68", "O3 | 0.00 0.00 -2.15 | 0.00 0.00 -0.09 | 0.03 0.00 | -1.63 -1.68", "O4 | 2.15 0.00 0.00 | 0.09 0.00 0.00 | 0.03 0.00 | -1.63 -1.68", "O5 | 0.00 -2.21 0.00 | 0.00 -0.04 0.00 | 0.00 0.00 | -1.65 -1.68", "O6 | 0.00 2.21 0.00 | 0.00 0.04 0.00 | 0.00 0.00 | -1.65 -1.68", "Mg1 | 4.22 0.00 0.00 | 0.01 0.00 0.00 | 0.00 0.00 | 1.74 1.74", "Mg2 | 0.00 0.00 -4.22 | 0.00 0.00 -0.01 | 0.00 0.00 | 1.74 1.74"]}, "curves_in_HSE06": {"columns": "x | Q in u½Å | the cell's energy in eV above its own minimum, of Tc_Mg(0) | of Tc_Mg(-1). Brackets mark a point that the curve leaves out, as one charge's electrons are changing their state there or before it, and a dash one that wasn't obtained.", "points": ["-1.76 | -1.98 | 2.605 | (5.237)", "-1.30 | -1.47 | 1.405 | (3.895)", "-0.86 | -0.97 | 0.604 | 2.677", "-0.42 | -0.47 | 0.143 | 1.579", "0.00 | 0.00 | 0.000 | 0.784", "0.25 | 0.28 | 0.050 | 0.440", "0.50 | 0.56 | 0.199 | 0.195", "0.75 | 0.85 | 0.446 | 0.049", "1.00 | 1.13 | (0.757) | 0.000", "1.42 | 1.60 | (1.504) | 0.140", "1.87 | 2.11 | (2.593) | 0.600", "2.34 | 2.63 | – | 1.401", "2.82 | 3.18 | – | 2.602"]}, "host_crystal": {"primitive_cell_Å": ["2.1019 -2.1019 0.0000", "-2.1019 0.0000 -2.1019", "2.1019 2.1019 0.0000"], "supercell_matrix": [[1, 4, 5], [-1, -2, 3], [3, -2, -1]], "nearest_image_Å": 12.6, "means_over_directions_in_r²SCAN": {"optical_permittivity": 3.01, "static_permittivity": 9.8, "mean_longitudinal_optical_phonon_meV": 89}, "masses_of_one_band_and_valley_in_HSE06": {"electron": {"density_of_states": 0.36, "harmonic_mean": 0.36}, "hole": {"density_of_states": 2.3, "harmonic_mean": 0.86}}}, "notes_on_the_results": {"notes_with_values_in_HSE06_unless_they_name_another_method": ["In HSE06, DD-r²SCAN, HISS and r²SCAN the carrier changes its orbital on the defect between the minima. The curves keep to one orbital, so barriers beyond that change are less sure."]}, "run_times": ["HSE06 relaxation and search for lower electronic states in our DFT code, 3 runs (160 atoms): 42 to 68 s each on one H100.", "HSE06 in our DFT code: both charges' relaxations, the points of both curves, and the searches for lower electronic states (160 atoms): 406 s on one H100.", "HSE06 relaxation of the perfect supercell, and band edges in the primitive cell, in our DFT code (160 atoms): 14 s on one H200.", "HSE06 electron–phonon couplings with the band edges in our DFT code (160 atoms): 98 s on one H100.", "DD-r²SCAN in our DFT code: both charges' relaxations, the points of both curves, and the searches for lower electronic states (160 atoms): 541 s on one H100.", "DD-r²SCAN relaxation of the perfect supercell, and band edges in the primitive cell, in our DFT code (160 atoms): 20 s on one H200.", "HISS in our DFT code: both charges' relaxations, the points of both curves, and the searches for lower electronic states (160 atoms): 353 s on one H100.", "HISS relaxation of the perfect supercell, and band edges in the primitive cell, in our DFT code (160 atoms): 35 s on one H200.", "r²SCAN in our DFT code: both charges' relaxations, the points of both curves, and the searches for lower electronic states (160 atoms): 2,176 s on 32 vCPUs (Intel Xeon Platinum 8488C).", "r²SCAN relaxation of the perfect supercell, and band edges in the primitive cell, in our DFT code (160 atoms): 13 s on 32 vCPUs (AMD EPYC)."]}